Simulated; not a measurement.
{"formula": "ErRh3Si2", "space_group": "Imma", "property": "optical response and colour of a metal", "method": {"name": "r²SCAN", "program": "our DFT code", "known_error": "In our tests on 21 metals, its reflectance near 633 nm missed the measured one by 4 percentage points in the median, but by 19 to 28 in copper, TiN and AuAl₂, and in an earlier test by 38 in VN."}, "notes": ["The spectrum is that of independent particles, without local fields or spin–orbit coupling. The free electrons' damping isn't calculated, but taken as 0.1 eV. The transitions between bands are smeared by 0.1 eV, and their lifetimes, which would smooth peaks and dips, are left out.", "A reflectance is a flat surface's at normal incidence, and the colour is that of its mirror reflection in daylight. They and ε are means over polarisations. The film is free-standing and has that mean ε, and the sunlight is AM1.5G. The sphere is far smaller than the wavelength, and a value for a range is a mean over photon energy.", "The 4f electrons of Er are held in the core, so every transition from or to them is missing.", "The lowest plasmon is taken as the first energy at which ε₁ rises through zero with an ε₂ under 2, or under 5 if that zero is sharp. The strongest peak of energy loss can lie far higher. Over 8 eV ε₁ often grazes zero, so the plasmon can be many eV wide, and another zero could have counted. Its energy hasn't been tested against measurement.", "The remaining notes are on the crystal's structure and ground state.", "Er is calculated as trivalent, with its 4f electrons held in the core, so their moment and levels are left out. Its PAW file is pslibrary's, regenerated with an added f projector that was set by agreement with VASP."], "caution": "The crystal's structure or ground state is in some doubt; see the notes after the results.", "structure": {"cell": {"a": 7.124, "b": 9.522, "c": 5.503}, "sites": [["Er", "4e", 0, 0.25, 0.7006], ["Rh", "4c", 0.25, 0.25, 0.25], ["Rh", "8f", 0.2861, 0, 0], ["Si", "8h", 0, 0.078, 0.193]], "relaxed_in": "r²SCAN", "starting_structure": "a calculated one from the Materials Project"}, "values": {"unscreened_plasma_energy_of_free_electrons_eV": 2.61, "least_unscreened_plasma_energy_over_polarisations_eV": 1.72, "polarisation_of_plasmon_and_onset": "along a", "lowest_plasmon_eV": 19.83, "interband_onset_eV": null, "reflectance_percent": {"450 nm": 44, "550 nm": 54, "633 nm": 52, "650 nm": 52}, "permittivity_at_633_nm": {"ε1": 3.9, "ε2": 21}, "interband_ε2": {"0.5 eV": 38, "0.75 eV": 44, "1 eV": 37, "1.25 eV": 27, "1.5 eV": 23, "2 eV": 22, "3 eV": 11, "5 eV": 8.3}, "colour_CIELAB": {"L*": 78, "a*": -3, "b*": 9, "C*": 9}, "sunlight_absorbed_by_an_opaque_piece_percent": 46, "daylight_through_a_10_nm_film_percent": 23, "width_of_hyperbolic_range_eV": 0.0, "absorption_of_a_small_sphere_in_water_um2_per_um3": {"400 to 700 nm": 16, "700 to 1350 nm": 5.0}, "mean_interband_ε2_from_800_to_2500_nm": 34}, "ground_state": {"method": "r²SCAN", "program": "our DFT code", "energy_above_hull_meV_per_atom": 0, "magnetic_order_without_4f_moments": "none"}, "notes_on_the_results": {"notes": ["The free electrons' plasma energy is 2.61 eV (3.8 along a, 1.8 along b and 1.7 along c). The plasmon is given for light polarised along a, where the crystal conducts best. That polarisation's ε₁ first rises through zero at 1.40 eV, but with an ε₂ of 22 that is too damped to count as a plasmon. The lowest zero that is sharp, or has little loss, is the plasmon at 19.83 eV.", "Up to 8 eV, the mean ε₂ of the transitions between bands has a local peak of 44 at 0.8 eV. For light polarised along a, the ε₂ of the transitions between bands is already over 1 at 0.3 eV, the lowest energy that is looked at, so no onset is given. A clear window, in which it stays under 1 just above the plasmon, is looked for only where the plasmon lies under 5 eV.", "At 633 nm, by axis, ε is 1.6 + 27i along a, 0.46 + 21i along b and 9.5 + 16i along c. Depending on the polarisation, it reflects 57% along a, 54% along b and 45% along c, a contrast of 13 points by the unrounded values.", "The absorption of a small sphere of it in water has no strong, clear peak between 0.5 and 5 eV, but rises to 49 μm² per μm³ by 5 eV. The sphere's plasmon needs ε₁ near −3.5 and a small ε₂.", "From 1.98 eV to 4.19 eV, ε₁ is negative for one polarisation and positive for another, and that is the widest of several such stretches. But to count as hyperbolic it has to be larger in size than ε₂ in both, and no such range is 0.05 eV wide. Within that stretch it comes nearest at 2.79 eV, where ε is −3.5 + 13i along a, 2.3 + 8.2i along b and 1.7 + 11i along c.", "The remaining notes are on the crystal's structure and ground state.", "Learned potentials relaxed some other structures of this formula and put them higher, and DFT didn't calculate them, so one may still be lower."]}, "run_times": {"this_property": ["Our DFT code, r²SCAN single point with independent-particle optics (12 atoms, 360 k-points, 97 empty bands): 48 min on 4 vCPUs (AMD EPYC)."]}}